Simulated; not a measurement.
{"series": "Core levels after a step on bare Al(111): MCl₃ dissociates at its bond to Cl", "what_changes": "the central atom M", "about": "These values are gathered from the members' own records, and the series may have further members that aren't given here. A pair of members is compared in the methods that have both. The methods disagree on it if two put it in opposite orders, each by more than any stated margin, and it's otherwise too close to tell if one is within that margin. Signs are counted likewise. A percentage is null where the mean size is within the margin. Agreement between methods doesn't show that they're right.", "quantities": [{"quantity": "Cl 2p3/2 binding energy from the Fermi level, in eV", "methods_and_checks": ["Plane-wave PAW DFT in VASP 6.6.1, as the difference of total energies with and without a core hole, corrected on a surface for the hole's periodic images. Each functional takes the same structure, which r²SCAN+rVV10 in our DFT code relaxed, mostly from a learned potential's proposal. Each element's binding energies are tied to one measured line, so the functionals' agreement on their size shows little, and it's their changes between members that test them. The runs have a frozen core, and on our test molecules r²SCAN's 2p shifts of Al, Si, P and S were on average 6 to 7% larger than all-electron PySCF's, by up to 0.6 eV, and some metals' were off by as large a share or more. A small shift whose initial- and final-state parts nearly cancel can be off by a larger one. A member with unlike atoms of an element gives the sort that its note names. Unless the quantity names an element, that atom can be of another element from one member to the next, as the one that binds comes first. Outside metals each face has its own zero, its vacuum level, so a change of binding energy between faces includes that of their potentials, and spectra wouldn't show it as it stands. Members can differ in their site and coverage, and their own records have the known errors."], "members": [{"member": "Al (monomer)", "note": "2p3/2 of Cl, bonded to Al of the surface; its sort is unchecked against measurements", "r²SCAN": 198.05, "RPBE": 198.09, "PBEsol": 198.14}, {"member": "B", "note": "2p3/2 of Cl in BCl2, bonded to B, and to Al of the surface; its sort is unchecked against measurements", "r²SCAN": 199.43, "RPBE": 199.45, "PBEsol": 199.51}], "agreement": {"margin": 0.1, "all methods": {"on_each_member's_sign": {"agree": 2, "disagree": 0}, "on_each_pair's_order": {"agree": 1, "disagree": 0}}, "RPBE against r²SCAN": {"on_each_member's_sign": {"agree": 2, "disagree": 0}, "on_each_pair's_order": {"agree": 1, "disagree": 0}, "mean_difference": 0.03, "mean_absolute_difference_as_percent_of_the_mean_size": 0.0, "mean_absolute_difference_in_changes_between_members_as_percent_of_their_mean_size": 1.4}, "PBEsol against r²SCAN": {"on_each_member's_sign": {"agree": 2, "disagree": 0}, "on_each_pair's_order": {"agree": 1, "disagree": 0}, "mean_difference": 0.085, "mean_absolute_difference_as_percent_of_the_mean_size": 0.0, "mean_absolute_difference_in_changes_between_members_as_percent_of_their_mean_size": 0.7}}}, {"quantity": "shift from the substrate's own line, of a surface atom that the species has changed, in eV", "methods_and_checks": ["Plane-wave PAW DFT in VASP 6.6.1, as the difference of total energies with and without a core hole, corrected on a surface for the hole's periodic images. Each functional takes the same structure, which r²SCAN+rVV10 in our DFT code relaxed, mostly from a learned potential's proposal. Each element's binding energies are tied to one measured line, so the functionals' agreement on their size shows little, and it's their changes between members that test them. The runs have a frozen core, and on our test molecules r²SCAN's 2p shifts of Al, Si, P and S were on average 6 to 7% larger than all-electron PySCF's, by up to 0.6 eV, and some metals' were off by as large a share or more. A small shift whose initial- and final-state parts nearly cancel can be off by a larger one. A member with unlike atoms of an element gives the sort that its note names. Unless the quantity names an element, that atom can be of another element from one member to the next, as the one that binds comes first. Outside metals each face has its own zero, its vacuum level, so a change of binding energy between faces includes that of their potentials, and spectra wouldn't show it as it stands. Members can differ in their site and coverage, and their own records have the known errors."], "members": [{"member": "Al (monomer)", "note": "2p3/2 of surface Al bonded to 6 Al, and to Cl of the species; its sort is unchecked against measurements", "r²SCAN": 0.37, "RPBE": 0.39, "PBEsol": 0.38}, {"member": "B", "note": "2p3/2 of surface Al bonded to 6 Al, and to Cl of the species; its sort is unchecked against measurements", "r²SCAN": 0.38, "RPBE": 0.4, "PBEsol": 0.4}], "agreement": {"margin": 0.1, "all methods": {"on_each_member's_sign": {"agree": 2, "disagree": 0}, "on_each_pair's_order": {"agree": 0, "disagree": 0, "too_close_to_tell": 1}}, "RPBE against r²SCAN": {"on_each_member's_sign": {"agree": 2, "disagree": 0}, "on_each_pair's_order": {"agree": 0, "disagree": 0, "too_close_to_tell": 1}, "mean_difference": 0.02, "mean_absolute_difference_as_percent_of_the_mean_size": 5.3, "mean_absolute_difference_in_changes_between_members_as_percent_of_their_mean_size": null}, "PBEsol against r²SCAN": {"on_each_member's_sign": {"agree": 2, "disagree": 0}, "on_each_pair's_order": {"agree": 0, "disagree": 0, "too_close_to_tell": 1}, "mean_difference": 0.015, "mean_absolute_difference_as_percent_of_the_mean_size": 4.0, "mean_absolute_difference_in_changes_between_members_as_percent_of_their_mean_size": null}}}]}